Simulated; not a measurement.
{"formula": "Ca2Bi", "space_group": "P4/nmm", "property": "a calculation that gave no result", "of": {"calculation": "magnetocrystalline anisotropy", "settings": {"functional": "r2SCAN", "self-consistent": false}}, "method": {"name": "magnetocrystalline anisotropy, for the crystal as relaxed in r²SCAN+rVV10", "program": "dft"}, "caution": "The crystal's structure or ground state is in some doubt; see the notes after the results.", "structure": {"origin_choice": 2, "cell": {"a": 4.751, "c": 8.591}, "sites": [["Ca", "2a", 0.75, 0.25, 0], ["Ca", "2c", 0.25, 0.25, 0.352], ["Bi", "2c", 0.25, 0.25, 0.7284]], "relaxed_in": "r²SCAN+rVV10", "starting_structure": "a calculated one from the Alexandria database"}, "ground_state": {"method": "r²SCAN+rVV10", "program": "dft", "energy_above_hull_meV_per_atom": 56, "magnetic_order": "ferromagnetic", "kind_of_order_is_decided_in_this_method": false}, "notes_on_the_results": {"notes": ["The anisotropy is not settled, since the spins' response to spin–orbit coupling could not be solved.", "The remaining notes are on the crystal's structure and ground state.", "The crystal lies 56 meV per atom above another structure of this formula, one from the Materials Project in space group I4/mmm.", "The magnetic order is undecided, since the lowest states are too close to rank with confidence. DFT often gives a metal weak moments that the real one lacks, so this one's may not be real."]}, "run_times": {"this_calculation": ["r²SCAN single point with force-theorem magnetic anisotropy, stopped by an error (6 atoms, 216 k-points, spin-polarised): 20 s on 16 vCPUs (AMD EPYC)."]}}